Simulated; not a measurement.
{"material": "amorphous B₅₆C₃₉H₅ at 2.531 g/cm³", "family": "covalent amorphous films", "design": {"base": "B", "second": "C", "second_percent": 39, "third": "H", "third_percent": 5, "fourth": null, "fourth_percent": 0, "packing": 92}, "nominal_atomic_percent": {"B": 56.0, "C": 39.0, "H": 5.0}, "method": "One cell of this glass, which learned potentials quenched from the melt and DFT then relaxed. One cell's values scatter about the glass's. Springs hindered gas molecules from forming while it was hot, and where there is Si they also hinder any O from bonding to C or H. The density is an input. So fast a quench leaves far more dangling bonds than a real film has, and the composition may really crystallise or unmix. VASP then calculated the cells in r²SCAN+rVV10 at one k-point, without spin. A cell counts as relaxed if no force is over 0.15 eV/Å. A learned potential proposes how the ions follow a strain or a field, and directions in which it slides are pinned. That can leave one cell's modulus a fifth too high. The moduli are Voigt's averages, an upper bound. Neighbours are counted within 0.4 Å of the sum of their covalent radii but not across four-membered rings, and their means are over the atoms other than hydrogen. The mean bond length averages each kind of bond's median, and leaves out bonds to hydrogen. The formation energy is from the elements' crystals and molecules, whose runs had their own cutoff and k-meshes, with no correction. The electrons' responses are plain r²SCAN's. The spectrum is of independent electrons on a finer mesh, with the empty bands raised by HSE06's shift. The index is at 633 nm, from ε∞ in a finite field, with that spectrum's dispersion. A defect's absorption can pull a cell's index below √ε∞.", "check_against_measurements": {"summary": "Against measurements on deposited films, at their measured densities, this method's mean error, and its root-mean-square error in a change, were: Young's modulus 15% high and 31% (9 cases, and 4 with no value); index 31% high and 76% (10 cases, and 7 with no value); dielectric constant κ 4% low and 23% (13 cases, and 1 with no value). Over amorphous materials of all sorts, they were 1% high and 2% for 50 bond lengths, and 1% high and 13% for 53 coordination numbers. The index did no better than predicting no change. No formation energy or thermal conductivity was compared.", "properties": {"Young's modulus": {"bar": "missed, with an error in a change of 31%, against a bar of 22% and 143% for predicting no change", "least_change_taken_as_resolved": "37%"}, "dielectric constant κ": {"bar": "missed, with an error in a change of 23%, against a bar of 15% and 40% for predicting no change", "least_change_taken_as_resolved": "27%"}, "mean bond length": {"bar": "missed, with an error in a change of 2.7% among films, against a bar of 2% and 22% for predicting no change", "least_change_taken_as_resolved": "4%"}, "mean coordination number": {"bar": "missed, with an error in a change of 13% (15% among films), against a bar of 10% and 69% for predicting no change", "least_change_taken_as_resolved": "17%"}}, "failed": {"refractive index": "an error in a change of 76%, against a bar of 3.5% and 18% for predicting no change"}}, "atoms_in_the_cell": {"B": 59, "C": 41, "H": 5}, "density_g_per_cm3": 2.531, "youngs_modulus_gpa": 361.662, "mean_coordination": 4.45, "mean_bond_length_angstrom": 1.667, "formation_energy_ev_per_atom": 0.342, "pressure_gpa": 1.037, "bulk_modulus_gpa": 211.295, "shear_modulus_gpa": 148.866, "hse06_gap_between_levels_at_gamma_ev": 0.809, "failures": ["It gave no response to a field. The electrons didn't reach self-consistency."], "structure_from_the_learned_potential": {"cubic_cell_side_angstrom": 9.065, "positions_angstrom": {"B": [[4.84, 4.457, 5.788], [6.073, 6.209, 1.727], [4.944, 3.308, 1.932], [0.501, 5.459, 4.267], [2.371, 4.244, 6.7], [7.302, 0.405, 1.858], [1.815, 1.83, 6.115], [0.415, 4.358, 8.723], [3.177, 5.779, 2.13], [7.414, 3.627, 2.258], [6.766, 4.415, 0.386], [0.451, 1.963, 1.319], [3.357, 7.401, 0.606], [5.957, 5.085, 7.89], [0.755, 0.275, 7.773], [4.045, 6.766, 6.595], [7.395, 9.006, 7.05], [2.228, 0.119, 4.139], [4.534, 4.966, 1.444], [2.55, 4.041, 3.161], [1.12, 7.195, 6.269], [8.479, 6.368, 2.799], [2.817, 5.364, 7.93], [7.045, 5.364, 2.858], [4.502, 1.236, 7.871], [0.32, 3.94, 1.952], [6.995, 4.029, 4.118], [3.42, 2.487, 2.982], [2.904, 8.328, 7.833], [4.588, 2.794, 4.395], [6.05, 7.799, 5.04], [0.75, 3.721, 4.79], [7.826, 5.812, 4.343], [0.941, 1.238, 3.078], [4.326, 3.033, 7.757], [8.405, 2.719, 4.808], [2.932, 6.045, 4.793], [8.368, 4.462, 5.314], [6.621, 7.842, 8.203], [5.266, 6.647, 8.264], [1.015, 8.541, 1.277], [4.009, 0.293, 5.547], [8.08, 5.692, 6.399], [5.112, 5.205, 3.206], [6.893, 1.608, 0.416], [5.878, 8.615, 0.609], [7.27, 1.777, 7.708], [6.14, 0.512, 8.142], [3.291, 3.758, 1.648], [8.167, 5.104, 1.596], [2.568, 1.497, 0.435], [6.535, 7.876, 2.189], [1.065, 7.294, 2.409], [5.561, 1.488, 6.542], [4.503, 7.524, 4.019], [6.624, 6.498, 7.121], [8.108, 6.33, 8.141], [8.568, 8.115, 2.502], [0.192, 2.72, 3.293]], "C": [[3.595, 6.831, 8.163], [8.505, 1.217, 6.968], [8.135, 5.067, 0.001], [6.469, 2.77, 6.837], [5.893, 0.685, 3.869], [8.529, 1.368, 5.532], [5.491, 3.826, 7.122], [2.082, 3.196, 5.451], [1.762, 8.522, 6.792], [5.722, 8.322, 3.49], [5.488, 4.145, 4.392], [2.422, 0.449, 5.736], [1.461, 6.675, 4.811], [3.508, 0.427, 8.781], [3.105, 3.301, 4.379], [6.367, 3.05, 1.141], [3.839, 6.205, 3.501], [6.913, 1.284, 3.147], [0.868, 1.752, 7.363], [1.239, 5.148, 7.646], [4.275, 8.656, 0.866], [7.582, 2.587, 3.464], [5.548, 5.522, 0.376], [2.486, 3.115, 0.378], [1.027, 4.224, 3.284], [0.092, 8.925, 0.073], [3.559, 5.348, 6.055], [3.11, 3.789, 8.223], [5.041, 1.318, 4.93], [8.367, 1.006, 0.78], [8.413, 0.14, 4.864], [2.566, 1.116, 2.954], [2.066, 6.761, 1.305], [0.146, 8.952, 3.693], [0.3, 6.258, 7.191], [1.431, 7.845, 3.833], [1.756, 0.837, 1.676], [4.551, 7.872, 5.614], [1.008, 3.363, 0.675], [7.553, 8.333, 5.652], [7.208, 6.835, 5.525]], "H": [[4.106, 0.052, 1.831], [7.103, 3.039, 6.022], [0.68, 2.638, 7.937], [1.535, 6.19, 0.548], [8.512, 8.062, 8.98]]}}, "structure_relaxed_by_dft": {"cubic_cell_side_angstrom": 9.065, "positions_angstrom": {"B": [[4.835, 4.476, 5.775], [6.116, 6.269, 1.717], [4.916, 3.331, 1.957], [0.462, 5.442, 4.242], [2.347, 4.196, 6.728], [7.293, 0.443, 1.863], [1.84, 1.809, 6.107], [0.425, 4.338, 8.741], [3.153, 5.823, 2.081], [7.395, 3.628, 2.245], [6.714, 4.388, 0.375], [0.466, 1.91, 1.317], [3.375, 7.377, 0.626], [5.965, 5.091, 7.938], [0.712, 0.222, 7.748], [3.952, 6.74, 6.57], [7.531, 8.968, 7.078], [2.258, 0.073, 4.114], [4.496, 4.964, 1.425], [2.511, 4.041, 3.158], [1.121, 7.155, 6.235], [8.489, 6.355, 2.763], [2.852, 5.352, 7.912], [7.003, 5.391, 2.847], [4.567, 1.204, 7.876], [0.306, 3.998, 1.911], [6.988, 4.061, 4.13], [3.402, 2.512, 2.986], [2.908, 8.284, 7.839], [4.559, 2.831, 4.413], [5.908, 7.653, 4.988], [0.718, 3.696, 4.803], [7.788, 5.82, 4.312], [0.927, 1.217, 3.047], [4.328, 3.054, 7.692], [8.333, 2.72, 4.81], [2.904, 5.937, 4.74], [8.349, 4.507, 5.29], [6.594, 7.877, 8.237], [5.291, 6.659, 8.316], [1.052, 8.491, 1.258], [3.969, 0.238, 5.449], [8.063, 5.706, 6.374], [5.104, 5.22, 3.19], [6.838, 1.599, 0.432], [5.881, 8.691, 0.62], [7.337, 1.858, 7.814], [6.189, 0.52, 8.101], [3.261, 3.742, 1.646], [8.104, 5.106, 1.574], [2.589, 1.483, 0.457], [6.595, 7.908, 2.2], [1.011, 7.263, 2.408], [5.591, 1.647, 6.479], [4.462, 7.549, 3.925], [6.669, 6.559, 7.159], [8.162, 6.286, 8.11], [8.56, 8.146, 2.507], [0.179, 2.704, 3.303]], "C": [[3.639, 6.828, 8.157], [8.502, 1.219, 7.014], [8.104, 5.026, 9.025], [6.562, 2.824, 6.89], [5.922, 0.704, 3.915], [8.532, 1.382, 5.573], [5.514, 3.853, 7.135], [2.043, 3.197, 5.478], [1.751, 8.468, 6.789], [5.724, 8.335, 3.493], [5.491, 4.161, 4.403], [2.431, 0.423, 5.737], [1.44, 6.64, 4.787], [3.536, 0.443, 8.772], [3.096, 3.359, 4.41], [6.327, 3.044, 1.144], [3.802, 6.242, 3.484], [6.881, 1.303, 3.14], [0.902, 1.712, 7.355], [1.255, 5.124, 7.671], [4.282, 8.672, 0.869], [7.566, 2.589, 3.445], [5.551, 5.54, 0.411], [2.492, 3.079, 0.385], [0.978, 4.187, 3.279], [0.085, 8.892, 0.081], [3.535, 5.323, 6.058], [3.115, 3.737, 8.215], [5.04, 1.324, 4.998], [8.365, 0.995, 0.795], [8.537, 0.116, 4.927], [2.551, 1.133, 2.971], [2.016, 6.842, 1.238], [0.145, 8.971, 3.69], [0.325, 6.251, 7.218], [1.475, 7.813, 3.809], [1.761, 0.806, 1.661], [4.516, 7.823, 5.589], [0.983, 3.325, 0.684], [7.766, 8.304, 5.725], [7.19, 6.921, 5.506]], "H": [[4.093, 0.078, 1.832], [7.273, 3.203, 6.179], [0.758, 2.591, 7.946], [1.518, 6.252, 0.471], [8.465, 8.029, 9.052]]}}, "run_times": ["melt and quenches on learned NEPs in LAMMPS, and an anneal on PET-MAD-S 1.6, 6 runs (102 to 105 atoms): 5,674 to 7,021 s each on 4 vCPUs (AMD EPYC).", "r²SCAN+rVV10 relaxation in VASP, 6 runs (102 to 105 atoms): 417 to 928 s each on 16 vCPUs (AMD EPYC, Intel Xeon).", "r²SCAN response to a field in VASP, with no result: 2,824 s on 16 vCPUs (AMD EPYC).", "r²SCAN+rVV10 elastic constants in VASP, 5 runs (102 to 105 atoms): 599 to 2,448 s each on 16 vCPUs (AMD EPYC, Intel Xeon).", "HSE06 levels in VASP, 4 runs (102 to 105 atoms): 49 to 72 s each on 16 vCPUs (AMD EPYC, Intel Xeon).", "r²SCAN optical spectrum in VASP, 4 runs (102 to 105 atoms): 178 to 481 s each on 16 vCPUs (AMD EPYC, Intel Xeon).", "r²SCAN response to a field in VASP, 3 runs (102 to 105 atoms): 467 to 970 s each on 16 vCPUs (AMD EPYC, Intel Xeon).", "r²SCAN+rVV10 force constants in VASP, 3 runs (102 to 105 atoms): 472 to 587 s each on 16 vCPUs (AMD EPYC, Intel Xeon).", "r²SCAN+rVV10 elastic constants in VASP, with no result: 302 s on 16 vCPUs (Intel Xeon)."]}